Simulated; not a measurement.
{"formula": "Na2CeMgTe4", "space_group": "P2/m", "property": "spin–orbit splittings at the band edges", "method": {"name": "r²SCAN with spin–orbit coupling", "program": "dft", "known_error": "In our tests on 11 semiconductors with no atom heavier than tellurium, r²SCAN's split-off energies were typically 5% under the measured ones (in Carrier and Wei, arXiv:cond-mat/0403409), while its gaps are usually too narrow, and its spin splittings have had only one test against measurement (Sakano et al., arXiv:1205.3005)."}, "notes": ["The bands, and so the gap, were made self-consistent with spin–orbit coupling, with no atom moved.", "The crystal has an inversion, which with time reversal keeps every level twofold, so no band's spins are split.", "Coordinates of k are in the reciprocal axes of the conventional cell.", "The remaining notes are on the crystal's structure and ground state.", "r²SCAN leaves the 4f electron of trivalent Ce at the Fermi level, which can make an insulator a metal. A partly filled 4f shell has several states in r²SCAN, and a calculation can end in one that is up to 0.1 eV per atom above the lowest.", "Without spin–orbit coupling, a narrow gap in r²SCAN+rVV10 of a compound of Sb, Te, Hg or Tl can be too wide as well as too narrow.", "With spin–orbit coupling a gap in r²SCAN+rVV10 is usually too narrow, so it needn't be nearer the real one than the gap without."], "caution": "The crystal's structure or ground state is in some doubt; see the notes after the results.", "values": {"r²SCAN_gap_without_the_coupling_eV": 0.66, "r²SCAN_gap_with_the_coupling_eV": 0.48, "valence_top_at": "Γ", "conduction_bottom_at": "zone-boundary point k = (0.5, 0.5, −0.5)", "valence_spin_splitting_meV": 0, "valence_spin_splitting_coefficient_α_eV_Å": 0, "conduction_spin_splitting_meV": 0, "conduction_spin_splitting_coefficient_α_eV_Å": 0}, "structure": {"cell": {"a": 7.489, "b": 4.407, "c": 7.817, "beta": 109.04}, "sites": [["Na", "1a", 0, 0, 0], ["Na", "1e", 0.5, 0.5, 0], ["Ce", "1f", 0, 0.5, 0.5], ["Mg", "1g", 0.5, 0, 0.5], ["Te", "2m", 0.2495, 0, 0.7367], ["Te", "2n", 0.2648, 0.5, 0.2751]], "relaxed_in": "r²SCAN+rVV10", "starting_structure": "a calculated one from the Alexandria database"}, "ground_state": {"method": "r²SCAN+rVV10", "program": "dft", "energy_above_hull_meV_per_atom": 48, "magnetic_order": "none"}, "notes_on_the_results": {"notes": ["Without the coupling, neither edge is a threefold level that lies clear of the other bands, so no split-off energy is given.", "The remaining notes are on the crystal's structure and ground state.", "Its Ce comes out tetravalent, with no moment, which is doubtful in a compound without N, O, F or Cl: in our tests Ce was trivalent in all 30 such compounds that had a gap and a measured structure, though most of their formulas ask for that. So the real crystal, if it exists, may have moments on Ce, and then a narrower gap or none, whatever the method's usual error."]}, "run_times": {"this_property": ["r²SCAN single point, 2 runs (8 atoms): 9 s (36 k-points) and 21 s (168 k-points) on 4 vCPUs (Intel Xeon).", "r²SCAN single point with band energies (8 atoms, 96 k-points, bands at 134 k-points): 9 s on 16 vCPUs (AMD EPYC).", "r²SCAN single point with band energies, 2 runs (8 atoms, 96 k-points): 14 s (bands at 8 k-points) and 20 s (bands at 20 k-points) on 4 vCPUs (Intel Xeon).", "r²SCAN+SOC single point with band energies (8 atoms, 54 k-points, with a search for the band edges over many further k-points): 16 s on 16 vCPUs (Intel Xeon).", "Together these used 11 vCPU-minutes."]}}